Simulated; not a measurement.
{"property": "binding of a point defect to a dislocation", "host": "AlN", "host_structure": "wurtzite", "dislocation": "threading mixed (a+c) dislocation", "burgers_vector": "1/3⟨11-23⟩, 5.87 Å long", "line": "[0001]", "glide_plane": "{1-100}", "form": "a bonding that the learned potential proposed, split or spread over 8 Å", "defect": "As in place of N", "series": ["Substitutes for N, and its vacancy, at the threading mixed (a+c) dislocation in AlN, by defect", "As in place of N at the dislocations of AlN, by dislocation"], "definition": "The defect's energy in the perfect crystal less that at its best place found at the core, each over the same cell without it, so that a positive value means attraction. The defect is defined by the atoms added and removed, and may take any shape. The main value has the Fermi level at the middle of each method's own gap, and on each side the charge that HSE06 makes stable there, among those found. The cores' own bands keep their filling.", "cell": "A periodic cell of 672 atoms, 10.0 Å long along the line, has two straight dislocations of opposite sign. Each lies 17 Å from the nearest other, and the cell was strained to cancel its mean stress, except along the line. One dislocation takes the defect.", "method": "Plane-wave PAW DFT in our DFT code, at 0 K, with no vibrations or spin–orbit coupling. Every run has a cutoff of 330 eV (the middle of its fade, and below the program's default for many elements) and Gaussian smearing of 0.01 eV. r²SCAN relaxed the structures, at its own lattice. The values in HSE06 and a dielectric-dependent r²SCAN hybrid (23.6% exact exchange, which is 1/ε∞ in r²SCAN) are single points on those. Each supercell's energy follows our DFT code's search for lower electronic states, magnetic ones included. The reference is a perfect supercell of 672 atoms with the same length along the line. Forces are under 0.02 eV/Å, at the k-point (¼, ¼, ¼). Charged cells have Kumagai and Oba's correction, with r²SCAN's static permittivity (a mean of 8.2), and the two cells are aligned by the potential at the atoms farthest from the cores. A charge counts only where our own test finds its carriers bound to the defect, and not spread through the cell or along a core. A carrier that only a hybrid's own relaxation would trap is missed.", "search": "At the core the learned potential PET-MAD made 65 relaxations, from unlike sites and from random leaps. At each charge of the main search another learned potential relaxed 45 starts. DFT relaxed 21 structures: the lowest of those and some sites picked for their strain or bonding, and at other charges its own lowest and some with a bond opened. The perfect crystal was searched likewise, with 11 in DFT, some from forms that were found in another supercell. At the charge +2 in the perfect crystal, r²SCAN's lowest state is a triplet, but the energy in HSE06 is that of another structure (1 N + 4 Al at 2.11–2.50 Å), which in r²SCAN has no net spin and lies 0.16 eV higher.", "known_errors": "This kind of calculation missed its small check against measurements. In Si, r²SCAN binds neutral O 44% and neutral B 90% more strongly than measured, and neutral Au 53% more weakly, though measurements average over sites. A weaker check of sites, mostly against images of nitride alloys, passed with 9 of 10: in eight cases in GaN, AlN and diamond (four from one experiment) r²SCAN puts the solute on the observed side of the core, as its size alone would, and in GaN it picks the dislocation that gathers more Al, but not the one that gathers more Mg. Binding energies in other hosts, and the charge levels, are unchecked. In 15 repeats, a cell with 1.8 times the atoms changed r²SCAN's binding by 0.025 eV (3%) on average, and by up to 0.08 eV (20%) for a charged dopant in GaAs. In 5, a longer line changed it by 0.016 eV (1%) on average. In 29 random cases, two searches from different seeds, one twice as wide and neither with exchanges of atoms, gave main values within 0.05 eV in 25. For a vacancy and an interstitial in SiC they differed by 0.6 and 0.7 eV (19 and 66%). In 6 cases the energy at some charge differed by over 0.1 eV, so the other charges and the levels are less sure. On 67 bindings in 14 semiconductors, r²SCAN in VASP differed by 0.024 eV (2%) on average, and at most by 0.18 eV (43%), for Cu in InP. That leaves out five in which VASP ended in another spin state, and those in which it gave no value. In 58 tests of r²SCAN, PBEsol and RPBE on small cells, these settings gave forces within 0.5% of those at 600 eV with the default cores.", "doubts": ["Some of these results are doubtful; see the notes after them."], "charge": {"at_the_core": 0, "in_the_perfect_crystal": 0}, "binding_energy_eV": {"r²SCAN": 4.12, "HSE06": 4.23, "dielectric-dependent r²SCAN hybrid": 4.38}, "agreement": "All find attraction. They span 0.26 eV, or 6% of their mean size.", "by_charge": {"+3": {"r²SCAN at the core": "not calculated", "r²SCAN in the perfect crystal": "1 N + 1 Al at 2.00–2.29 Å, 1.0 μB, and metastable, as freeing carriers to a band gains 0.41 eV"}, "+2": {"r²SCAN at the core": "1 N + 3 Al at 2.07–2.56 Å, 0.0 μB", "r²SCAN in the perfect crystal": "4 Al at 2.30–2.47 Å, 2.0 μB", "binding_eV": {"r²SCAN": 6.81, "HSE06": 6.91}}, "+1": {"r²SCAN at the core": "1 N + 2 Al at 2.03–2.51 Å, 1.0 μB", "r²SCAN in the perfect crystal": "4 Al at 2.27–2.45 Å, 1.0 μB", "binding_eV": {"r²SCAN": 5.53, "HSE06": 5.61}}, "0": {"r²SCAN at the core": "1 N + 2 Al at 2.01–2.51 Å, 0.0 μB", "r²SCAN in the perfect crystal": "4 Al at 2.23–2.27 Å, 0.0 μB", "binding_eV": {"r²SCAN": 4.12, "HSE06": 4.23}}, "−1": {"r²SCAN at the core": "3 Al + 1 N at 2.42–2.56 Å, 1.0 μB", "r²SCAN in the perfect crystal": "not calculated"}, "−2": {"r²SCAN at the core": "4 Al + 1 N at 2.37–2.90 Å, 0.0 μB", "r²SCAN in the perfect crystal": "not calculated"}}, "charge_levels": {"about": "Transitions between the charges that count, in eV above the perfect crystal's valence edge, so with no shallow, hydrogen-like ones. HSE06 has only the charges that r²SCAN makes stable, or nearly so, in or near its gap, at the core or in the crystal. The core's are given only within the window in which the clean core stays neutral, as judged by the clean array's bands and by opening or forming a bond to trap two carriers, with like trials of one. Here it's narrowed by a deeper trap, which separate runs found by relaxing a guest's charged form without the guest.", "r²SCAN": {"crystal's_gap": 4.91, "in_the_perfect_crystal": {"+2/+1": 0.06, "+1/0": 0.73}, "window": [0.9, 3.23], "at_the_core": {"+2/+1": 1.35, "+1/0": 2.14, "0/−2": 3.0}, "binding_eV_with_the_Fermi_level_at_the_window's_ends": [5.81, 4.59]}, "HSE06": {"crystal's_gap": 5.59, "in_the_perfect_crystal": {"+3/+2": 0.22, "+2/+1": 0.63, "+1/0": 1.2}, "window": [1.35, 3.78], "at_the_core": {"+2/+1": 1.93, "+1/0": 2.59, "0/−2": 3.6}, "binding_eV_with_the_Fermi_level_at_the_window's_ends": [6.05, 4.58]}}, "by_place": {"about": "r²SCAN's binding at each unlike place that it relaxed, with the charge 0 there and in the perfect crystal.", "columns": ["x from the core's middle (Å)", "y", "the clean site's volume (% over the crystal's)", "nearest atoms", "binding (eV)"], "rows": [[0.4, -3.4, 17.2, "1 N + 2 Al at 2.01–2.51 Å", 4.12], [0.4, -3.4, 17.2, "1 N + 2 Al at 2.03–2.52 Å", 3.95], [0.0, -3.6, 17.2, "4 Al + 1 N at 2.35–2.80 Å", 3.57], [0.0, -3.6, 17.2, "4 Al + 2 N at 2.34–2.91 Å", 3.33], [9.2, 9.4, 0.0, "4 Al at 2.23–2.27 Å", 0.05, "between the dislocations"], [-1.3, 4.8, -8.1, "4 Al at 2.25–2.31 Å", -0.19]]}, "structures_in_r²SCAN": {"about": "Of the main states. Atoms are given in Å from the guest, with z along the line, and at the core y normal to {1-100}. The crystal's nearest neighbours are 1.89 Å apart. A Löwdin charge depends on its basis, and suits only a comparison of the two places.", "clean_core": {"period_ang": 4.98, "in_4.98_ang_of_line": {"rings_of_3_4_5_or_7_atoms": {"4": 2}, "atoms_without_their_four_usual_neighbours": {"Al bonded to 3 N": 2, "N bonded to 3 Al": 2}}, "shortest_and_longest_bonds_ang": {"Al–N": [1.78, 2.21]}, "least_and_greatest_bond_angle_deg": [82, 145]}, "at_the_core": {"ang_from_the_core's_middle": 3.4, "side": "away from the extra half-plane (stretched)", "clean_site's_Voronoi_volume_percent_over_the_crystal's": 17.2, "clean_site's_neighbours": {"Al": 3}, "electron's_potential_energy_at_the_clean_site_over_the_far_atoms'_eV": -0.14, "nearest_atoms": "1 N + 2 Al at 2.01–2.51 Å", "ang_off_its_site": 0.7, "host_atoms_that_moved_over_0.3_bonds": 4, "Lowdin_charge_e": 0.04, "moment_added_to_the_cell_muB": 0.0, "atoms": ["As 0.00 0.00 0.00", "N 1.58 0.59 -1.10", "Al 1.67 0.60 1.69", "Al -2.44 0.57 0.10", "Al -0.46 -2.42 0.78", "Al 1.87 2.36 -0.47", "N -2.29 0.38 2.01", "Al -0.83 -0.37 -3.03", "Al 3.01 -0.55 -0.86", "N 3.05 -0.52 1.03", "N 1.89 2.41 1.41", "Al -0.43 -0.52 3.32"]}, "in_the_perfect_crystal": {"nearest_atoms": "4 Al at 2.23–2.27 Å", "ang_off_its_site": 0.04, "host_atoms_that_moved_over_0.3_bonds": 0, "Lowdin_charge_e": -0.5, "moment_added_to_the_cell_muB": 0.0, "relaxation_volume_from_the_cell's_pressure_ang3": 17.6, "atoms": ["As 0.00 0.00 0.00", "Al 1.82 1.05 0.74", "Al -1.82 1.05 0.74", "Al 0.00 -2.11 0.74", "Al 0.00 0.00 -2.27", "Al 0.00 0.00 3.04", "N 1.61 0.93 -2.57", "N 0.00 -1.86 -2.57", "N -1.61 0.93 -2.57", "N 3.21 0.02 0.04", "N 1.59 -2.79 0.04", "N -3.21 0.02 0.04", "N -1.62 2.77 0.04", "N 1.62 2.77 0.04", "N -1.59 -2.79 0.04", "N 0.00 -1.87 2.61", "N -1.62 0.94 2.61", "N 1.62 0.94 2.61"]}}, "notes_on_the_results": {"doubts": ["Atoms over two bonds from the defect moved by up to 0.7 Å, so the core has shifted or been rebuilt, and the value holds for one defect in each 10 Å of line."]}, "run_times": ["r²SCAN relaxation of the host alone in the dipole's cell, with a search for lower electronic states, in our DFT code (672 atoms): 486 s on 16 vCPUs (AMD EPYC).", "a search of a defect's sites and shapes, with the learned potential PET-MAD, 2 runs (672 atoms): 262 to 1,101 s each on 16 vCPUs (AMD EPYC).", "r²SCAN relaxation of the defect in the dipole's cell, with a search for lower electronic states, in our DFT code, 21 runs (672 atoms): 24 to 79 s each on one H100.", "relaxations with a learned potential, and not DFT, 10 runs (672 atoms): 4 to 28 s each on one shared H100.", "r²SCAN relaxation of the host after the guest has left, in the dipole's cell, with a search for lower electronic states, in our DFT code, 13 runs (672 atoms): 23 to 42 s each on one H100.", "HSE06 single point of the defect in the dipole's cell, with a search for lower electronic states, in our DFT code, 5 runs (672 atoms): 46 to 52 s each on one H100.", "HSE06 single point of the host alone in the dipole's cell, with a search for lower electronic states, in our DFT code (672 atoms): 36 s on one H200.", "r²SCAN relaxation of carriers that the clean core traps, in the dipole's cell, with a search for lower electronic states, in our DFT code, 10 runs (672 atoms): 602 to 3,922 s each on 16 vCPUs (AMD EPYC, Intel Xeon).", "HSE06 single point of carriers that the clean core traps, in the dipole's cell, with a search for lower electronic states, in our DFT code, 2 runs (672 atoms): 37 to 50 s each on one H200.", "r²SCAN relaxation of the host after the guest has left, in the dipole's cell, with a search for lower electronic states, in our DFT code (672 atoms): 1,086 s on 16 vCPUs (Intel Xeon).", "HSE06 single point of carriers that the clean core traps, in the dipole's cell, with a search for lower electronic states, in our DFT code, 4 runs (672 atoms): 1,436 to 2,015 s each on 32 vCPUs (Intel Xeon).", "dielectric-dependent r²SCAN hybrid single point of the defect in the dipole's cell, with a search for lower electronic states, in our DFT code (672 atoms): 59 s on one H100.", "dielectric-dependent r²SCAN hybrid single point of the host alone in the dipole's cell, with a search for lower electronic states, in our DFT code (672 atoms): 53 s on one H200.", "r²SCAN relaxation of the host alone in the perfect supercell, with a search for lower electronic states, in our DFT code (672 atoms): 371 s on 16 vCPUs (AMD EPYC).", "r²SCAN relaxation of the defect in the perfect supercell, with a search for lower electronic states, in our DFT code, 11 runs (672 atoms): 23 to 414 s each on one H100.", "HSE06 single point of the defect in the perfect supercell, with a search for lower electronic states, in our DFT code, 5 runs (672 atoms): 46 to 131 s each on one H100.", "HSE06 single point of the host alone in the perfect supercell, with a search for lower electronic states, in our DFT code (672 atoms): 45 s on one H200.", "dielectric-dependent r²SCAN hybrid single point of the defect in the perfect supercell, with a search for lower electronic states, in our DFT code (672 atoms): 59 s on one H100.", "dielectric-dependent r²SCAN hybrid single point of the host alone in the perfect supercell, with a search for lower electronic states, in our DFT code (672 atoms): 54 s on one H200."]}